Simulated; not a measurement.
{"formula": "ZnSiSb2", "space_group": "I-42d", "property": "point defect", "of": {"defect": "Sb on Si's site"}, "method": {"name": "r²SCAN+rVV10 supercell at one k-point, searched from several starting structures in PBEsol, corrected for its size, and set against HSE06's band edges", "program": "VASP 6.6.1, with our DFT code for the band edges and the permittivity, and pydefect 0.10.1 for the correction"}, "notes": ["Charges from +1 to −1 were calculated, in a supercell of 48 atoms whose images lie 11.2 Å apart. There, at one mean-value k-point, away from Γ, VASP relaxed twelve defect structures with PBEsol, and then, with r²SCAN+rVV10, the best at each charge that the defect held. A relaxation stops, often at its first step in the second functional, once it is predicted to gain under 4 meV more in the first or 8 meV in the second, and that gain is counted. One that runs out of steps may have up to 50 meV left. The size correction (after Kumagai and Oba) uses a static permittivity of 14.8 to 15.1 by axis.", "Only the nearest neighbours are listed, so longer bonds may be left out.", "The remaining notes are on the crystal's structure and ground state.", "Without spin–orbit coupling, a narrow gap in r²SCAN+rVV10 of a compound of Sb, Te, Hg or Tl can be too wide as well as too narrow.", "With spin–orbit coupling a gap in r²SCAN+rVV10 is usually too narrow, so it needn't be nearer the real one than the gap without."], "caution": "Some of these results are doubtful; see the notes after them.", "values": {"host_band_gap_eV": 1.18, "stable_charges": [1, 0], "further_charges_may_be_stable": true, "transition_levels": [{"charges": "+1/0", "above_valence_band_eV": 0.76, "below_conduction_band_eV": 0.42}], "formation_energy_with_fermi_level_at_valence_band_top_eV": {"+1": 0.21, "0": 0.97}, "formation_energy_with_fermi_level_in_mid_gap_eV": 0.8, "growth_for_these_energies": {"favours_the_defect": "most", "chemical_potentials_from_elements_at_0_K_eV": {"Sb": 0.0, "Si": 0.0}, "in_equilibrium_with": ["the phases into which the crystal would decompose, in its place", "elemental Sb", "elemental Si"]}, "opposite_growth": {"chemical_potentials_from_elements_at_0_K_eV": {"Sb": -0.06, "Si": 0.0}, "in_equilibrium_with": ["the phases into which the crystal would decompose, in its place", "elemental Si", "solid ZnSb₂ (structure by analogy)", "solid ZnSb from the Materials Project"], "adds_to_formation_energy_eV": 0.06}, "unpaired_electrons": {"+1": 0, "0": 1}, "capture_of_a_carrier": {"charge_before": 0, "captures": "hole", "zero_phonon_line_eV": 0.76, "relaxation_energy_eV": 0.12, "mean_phonon_energy_meV": 17, "huang_rhys_factor": 7.1, "classical_barrier_to_nonradiative_capture_eV": 0.83, "emission_peak_if_radiative_eV": 0.64, "emission_width_at_300_K_eV": 0.19}}, "structure": {"cell": {"a": 6.038, "c": 11.898}, "sites": [["Zn", "4a", 0, 0, 0], ["Si", "4b", 0, 0, 0.5], ["Sb", "8d", 0.2541, 0.25, 0.125]], "relaxed_in": "r²SCAN+rVV10", "starting_structure": "a calculated one from the Alexandria database"}, "ground_state": {"method": "r²SCAN+rVV10", "program": "our DFT code", "energy_above_hull_meV_per_atom": 40, "magnetic_order": "none"}, "notes_on_the_results": {"notes": ["Aligned by the mean electrostatic potential, HSE06's valence-band top lies 0.19 eV below r²SCAN+rVV10's, and its conduction-band bottom 0.16 eV above r²SCAN+rVV10's, whose gap is 0.83 eV with the supercell's settings. These values leave out spin–orbit coupling, which narrows the ground state's gap by 0.19 eV. Unless it is said below, a deep level stays put while those edges move, so its depth changes by that edge's shift.", "At a charge of +1, it has 4 Sb at 2.82 Å, where Si had 4 Sb at 2.59 Å. At a charge of 0, with one unpaired electron and 68% of the atoms' spin on four Sb, it has 4 Sb at 2.85 to 2.89 Å, where Si had 4 Sb at 2.59 Å. At a charge of −1, it has 4 Sb at 2.85 to 3.03 Å, where Si had 4 Sb at 2.59 Å, and lies 0.5 Å off the site, and one Sb atom has moved 0.9 Å away from the defect's site.", "These energies put the crystal 40 meV per atom above its competing phases of other formulas, so it is taken as level with them, which narrows the chemical potentials' range or fixes them.", "At a charge of 0 the defect can capture a hole from the valence-band top, which frees 0.76 eV. The atoms then move, by 3.5 amu^½ Å in mass-weighted distance, and give 0.12 eV to phonons, so the emission peaks at 0.64 eV. By the forces that set off that motion, the phonons' mean energy is 17 meV, and so the Huang–Rhys factor is 7.1. That makes the band 0.11 eV wide at half its height in the cold, and 0.19 eV at 300 K. The two states' parabolas cross 0.83 eV up, which is the classical barrier to capture without light. Any error in HSE06's gap passes into these energies. Stiff modes rule the phonons' mean energy, so the Huang–Rhys factor is a lower bound. In our tests in GaN, this method's emission peaks were 0.15 to 0.9 eV too low.", "These further numbers aren't settled. At a charge of 0 the search for a trapped electron found one that is bound by 0.37 eV, but only 18% of it lies on its leading atom. The distortion that traps the electron costs 0.10 eV, so that its light would peak at 0.71 eV.", "The energy at a charge of −1 turns on whether one of its orbitals shifts with a band edge from r²SCAN to HSE06, so neither that nor its levels are settled. Whether a charge more negative than 0 is stable isn't known, since that turns on an energy that this method can't give.", "These numbers aren't settled, and are only for information. With the Fermi level at the valence-band top, the formation energy came out at 1.95 eV at a charge of −1. Counted from the valence-band top, the runs put the level (0/−1) at 0.98 eV."], "on_the_method": {"known_error": "This sort of defect wasn't checked systematically, but donors' levels deeper than 0.1 eV were 0.4 eV from measured ones on average, and anion vacancies' 0.6 eV; formation energies were 0.5 eV off for Schottky and Frenkel pairs, nearly all in halides, and a like calculation of neutral oxygen vacancies was 0.8 eV off."}}, "run_times": {"this_property": ["Our DFT code, r²SCAN single point, 2 runs (8 atoms): 7 s (75 k-points) and 12 s (200 k-points) on 4 vCPUs (AMD EPYC).", "Our DFT code, r²SCAN single point with band energies, 2 runs (8 atoms, 5×5×5 k-mesh): 12 s (bands at 24 k-points) and 17 s (bands at 70 k-points) on 4 vCPUs (AMD EPYC).", "Our DFT code, HSE06 single point with band energies (8 atoms, 75 k-points, bands at 5 k-points): 73 s on 16 vCPUs (Intel Xeon).", "Our DFT code, r²SCAN single point with band energies (8 atoms, 5×5×5 k-mesh, bands at 4 k-points): 13 s on 4 vCPUs (Intel Xeon).", "Our DFT code, r²SCAN DFPT Γ-point phonons, permittivity and Born charges with their ground state (8 atoms, 5×5×5 k-mesh, 9×9×9 k-mesh for the density and further k-points of its own for the field's response): 2.8 min on 16 vCPUs (Intel Xeon).", "pydefect, finite-size charge corrections, 16 runs: 1 to 3 s each on 4 vCPUs (AMD EPYC), summing to 39 s.", "Its runs, timed or not, include those on the perfect crystal, and any on an element, but not those behind its hull of competing phases."]}}